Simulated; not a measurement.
{"formula": "SrAu4Sn", "space_group": "F-43m", "property": "optical response and colour of a metal", "method": {"name": "r²SCAN", "program": "dft", "known_error": "In our tests on 21 metals, its reflectance near 633 nm missed the measured one by 4 percentage points in the median, but by 19 to 28 in copper, TiN and AuAl₂, and in an earlier test by 38 in VN."}, "notes": ["The spectrum is that of independent particles, without local fields or spin–orbit coupling. The free electrons' damping isn't calculated, but taken as 0.1 eV. The transitions between bands are smeared by 0.1 eV, and their lifetimes, which would smooth peaks and dips, are left out.", "A reflectance is a flat surface's at normal incidence, and the colour is that of its mirror reflection in daylight. They and ε are means over polarisations. The film is free-standing and has that mean ε, and the sunlight is AM1.5G. The sphere is far smaller than the wavelength, and a value for a range is a mean over photon energy. The dip is the lowest clear local minimum from 390 to 750 nm, and its place is only rough.", "r²SCAN puts the filled d bands of Au too high, so any transitions from them begin too low, in a true metal by some tenths of an eV.", "The lowest plasmon is taken as the first energy at which ε₁ rises through zero with an ε₂ under 2, or under 5 if that zero is sharp. The strongest peak of energy loss can lie far higher. Over 8 eV ε₁ often grazes zero, so the plasmon can be many eV wide, and another zero could have counted. Its energy hasn't been tested against measurement."], "structure": {"cell": {"a": 8.017}, "sites": [["Sr", "4a", 0, 0, 0], ["Au", "16e", 0.6249, 0.6249, 0.6249], ["Sn", "4c", 0.25, 0.25, 0.25]], "relaxed_in": "r²SCAN", "starting_structure": "a calculated one from the Alexandria database"}, "values": {"unscreened_plasma_energy_of_free_electrons_eV": 2.7, "lowest_plasmon_eV": 9.4, "interband_onset_eV": null, "reflectance_percent": {"450 nm": 51, "550 nm": 64, "633 nm": 55, "650 nm": 51}, "permittivity_at_633_nm": {"ε1": 8.0, "ε2": 27}, "dip_in_reflectance": {"wavelength_nm": 700, "reflectance_percent": 45}, "interband_ε2": {"0.5 eV": 78, "0.75 eV": 94, "1 eV": 56, "1.25 eV": 27, "1.5 eV": 19, "2 eV": 29, "3 eV": 12, "5 eV": 5.3}, "colour_CIELAB": {"L*": 82, "a*": -7, "b*": 9, "C*": 11}, "sunlight_absorbed_by_an_opaque_piece_percent": 39, "daylight_through_a_10_nm_film_percent": 19, "absorption_of_a_small_sphere_in_water_um2_per_um3": {"400 to 700 nm": 16, "700 to 1350 nm": 6.0}, "mean_interband_ε2_from_800_to_2500_nm": 60}, "ground_state": {"method": "r²SCAN", "program": "dft", "energy_above_hull_meV_per_atom": 92, "magnetic_order": "none"}, "notes_on_the_results": {"notes": ["The mean ε₁ first rises through zero at 0.26 eV, but with an ε₂ of 39 that is too damped to count as a plasmon. The lowest zero that is sharp, or has little loss, is the plasmon at 9.40 eV.", "Up to 8 eV, the mean ε₂ of the transitions between bands has local peaks of 133 at 0.6 eV, 30 at 2.1 eV and 4.7 at 6.8 eV. It is already over 1 at 0.3 eV, the lowest energy that is looked at, so no onset is given. A clear window, in which it stays under 1 just above the plasmon, is looked for only where the plasmon lies under 5 eV.", "Between 0.5 and 5 eV, a small sphere of it in water absorbs with its most prominent peak at 4.47 eV, where its cross-section for each volume is 103 μm² per μm³ and ε is −2.8 + 4.6i. The sphere's plasmon needs ε₁ near −3.5 and a small ε₂."]}, "run_times": {"this_property": ["r²SCAN single point with independent-particle optics (6 atoms, 8×8×8 k-mesh, 94 bands, k·p interpolation between the k-points): 23 s on 4 vCPUs (AMD EPYC)."]}}